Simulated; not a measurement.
{"formula": "C7H8O3", "space_group": "P2_1/c", "property": "orbital make-up of the electronic states", "method": {"name": "r²SCAN+rVV10, with Löwdin's projections of the states", "program": "our DFT code", "known_error": "In our tests on 61 crystals, our DFT code and VASP agreed within 0.05 eV on a centre and 1 point on a share nine times in ten, but another choice of orbitals often changes a share by 10 to 60% of itself, and typically moves a centre by 0.1 eV, or by 0.3 for an early metal's d and 0.7 for a metal's p."}, "notes": ["Our DFT code projects the states on free atoms' orbitals, made orthogonal by Löwdin's method, and our own script averages over energy, so counts and shares are approximate.", "A shell's centre is the mean energy of the middle 80% of its filled states, over all its element's atoms, and its marks are the means around their 10% and 90% points. Its count includes its share of the bonds, so a formally empty shell has one too.", "What a shell has below the lowest energy that is counted, as in the 2s bands of N, O and F, is left out, so its count can be short.", "Energies are from the valence-band top, and states are counted down to −12 eV. A shell may have gaps between its marks, so its centre is a mean and needn't be a level. Weight in a distant band can pull a mark far out, and the centre too.", "The shares of the highest filled and the lowest empty state are means over any states that are degenerate with them. Those within 0.3 eV can differ, since a flatter band nearby can outweigh that state.", "The rest of the states lies in shells that aren't named, such as most elements' outer s, or in no orbital, as between the atoms.", "The remaining notes are on the crystal's structure and ground state.", "In a crystal of molecules, the gap in r²SCAN+rVV10 was typically 35 to 45% narrower than by G₀W₀ in our tests."], "values": {"filled_shells": {"C 2p": {"electrons_per_atom": 2.7, "centre_eV": -4.5, "lower_mark_eV": -8.6, "upper_mark_eV": -0.9}, "H 1s": {"electrons_per_atom": 0.7, "centre_eV": -5.52, "lower_mark_eV": -9.3, "upper_mark_eV": -2.3}, "O 2p": {"electrons_per_atom": 4.6, "centre_eV": -3.87, "lower_mark_eV": -8.4, "upper_mark_eV": -0.7}}, "shares_within_0.3_eV_of_the_valence_band_top_percent": {"C 2p": 74, "O 2p": 22, "H 1s": 2, "the rest": 2}, "shares_within_0.3_eV_of_the_conduction_band_bottom_percent": {"C 2p": 65, "O 2p": 18, "H 1s": 7, "the rest": 10}, "shares_of_the_highest_filled_state_percent": {"C 2p": 75, "O 2p": 21, "H 1s": 3, "the rest": 2}, "shares_of_the_lowest_empty_state_percent": {"C 2p": 58, "O 2p": 24, "H 1s": 10, "the rest": 8}}, "structure": {"cell": {"a": 4.969, "b": 23.429, "c": 5.968, "beta": 120.24}, "sites": [["C", "4e", -0.0217, 0.1191, 0.3705], ["C", "4e", 0.0604, 0.6828, 0.0786], ["C", "4e", 0.0691, 0.5898, 0.9209], ["C", "4e", 0.135, 0.6422, 0.7924], ["C", "4e", 0.1704, 0.1738, 0.8597], ["C", "4e", 0.193, 0.0526, 0.7667], ["C", "4e", 0.2168, 0.1989, 0.6811], ["H", "4e", 0.1272, 0.712, 0.2402], ["H", "4e", 0.2044, 0.6066, 0.3233], ["H", "4e", 0.2709, 0.6329, 0.7006], ["H", "4e", 0.2031, 0.1098, 0.3886], ["H", "4e", 0.276, 0.5625, 0.007], ["H", "4e", 0.3214, 0.1718, 0.068], ["H", "4e", 0.354, 0.0144, 0.0933], ["H", "4e", 0.4166, 0.2227, 0.7066], ["O", "4e", 0.1919, 0.0438, 0.9837], ["O", "4e", 0.3049, 0.6783, 0.0149], ["O", "4e", 0.3862, 0.0313, 0.72]], "relaxed_in": "r²SCAN+rVV10", "starting_structure": "a measured one from the Crystallography Open Database"}, "ground_state": {"method": "r²SCAN+rVV10", "program": "our DFT code", "energy_above_hull_meV_per_atom": 249, "magnetic_order": "none"}, "notes_on_the_results": {"notes": ["The remaining notes are on the crystal's structure and ground state.", "Its volume ends 8% smaller than in the measured structure from which it began. The calculation leaves out thermal and zero-point expansion."]}, "run_times": {"this_property": ["Our DFT code, r²SCAN+rVV10 single point with density of states (72 atoms, 90 k-points, 396-point k-mesh for the density of states): 5.2 min on 16 vCPUs (Intel Xeon)."]}}